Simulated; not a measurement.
{"material": "amorphous Be₀.₅Hf₀.₅O₀.₉₁N₀.₃₉ on Si", "family": "amorphous insulators on silicon, germanium and other cubic channels", "design": {"channel": "Si", "host": "Hf", "guest": "Be", "share": 0.5, "nitrogen": 0.3}, "what": "one periodic stack of amorphous Be₀.₅Hf₀.₅O₀.₉₁N₀.₃₉ and Si(001), with two interfaces", "formula": "Be30Hf30N28O64Si88", "method": "A stack is periodic, with two abrupt interfaces on Si(001), and has no native oxide, interlayer, hydrogen or fixed charge. The insulator has just enough extra anions to take the electrons of the faces' cut bonds. The insulator was melted and quenched between the faces by the learned potential PET-MAD, with every mass set to 25 u, under restraints that keep the channel whole, its back bonds free of anions, the anions apart and the film unpolarised. Then r²SCAN relaxed it for up to about eight steps at one k-point, with the channel's inner planes held, and lined up the two sides by the potentials at their atoms. The insulator's edges are medians over 6 cells of the glass alone, which PET-MAD quenched and r²SCAN relaxed. They are from PBE0 with 1/ε∞ of exact exchange, in one snapshot of PET-MAD's zero-point and 300 K vibrations. The channel's edges are HSE06's at r²SCAN's lattice, with the valence edge raised as spin–orbit coupling raises r²SCAN's. The code is our DFT code, but for the channel's lattice and spin–orbit shift and the glass's ε∞, which are VASP's.", "check_against_measurements": {"summary": "This method failed its check, against internal photoemission from one group on 12 channels and photoemission from seven groups on silicon. Between channels, a change in the insulator's conduction edge over the channel's valence edge was 0.68 eV off (root mean square), where 0.5 was allowed and predicting no change gives 0.70. A change of insulator was 0.69 eV off for electrons, against 0.64, and 0.87 for holes, against 0.92. Without silica, both were about twice as far off as predicting no change. Against internal photoemission, the conduction edges of insulators other than silica lay 0.5 eV too low on silicon, on average, and 0.5 eV too high on germanium. Barriers for holes were 0.7 eV too high on average, and Al₂O₃'s and HfO₂'s on silicon 0.9 to 2.3 eV too high. Nine of the alloy channels weren't compared, SiGe among them. The channel's gap, which the barrier for electrons subtracts, is unchecked, as are the density, the permittivity and the bonds.", "properties": {}}, "caveats": ["The potential feels no long-range field, and it sets where the ions near the interface end up, and so the interface's dipole. Melting eight pairs again in r²SCAN moved their mean barriers by up to 0.7 eV, and the standard errors leave that out.", "A stack has a gap if r²SCAN gives it over 0.3 eV at its one k-point. The others are averaged in, and the mean is unsound if they are the majority.", "By our own rule, a cell is partly crystallised if its cations' strongest Bragg peak is over half a perfect crystal's. Glassy ones have 0.15 to 0.4 of it, and some lie between.", "The hybrid's gaps of these glasses can miss those of real films by about 2 eV either way. Silica's is 9.9 eV against a measured 8.9 (Afanas'ev and Stesmans, 2000)."], "against_photoemission": "This very pair wasn't compared. In the check's Al₂Hf₂O₇ on Si, the insulator's conduction edge over the channel's valence edge is 0.76 eV below one group's measured value, and the barrier for holes is 1.77 eV above one group's measured value. In the check's HfO₂ on Si, the insulator's conduction edge over the channel's valence edge is 0.65 eV below the median of 3 series of measurements (whose values span 0.1 eV), and the barrier for holes is 1.12 eV above the median of 6 series of measurements (whose values span 0.6 eV). In the check's Hf₀.₇Si₀.₃O₂ on Si, the insulator's conduction edge over the channel's valence edge is 0.37 eV below the median of 2 series of measurements (whose values span 0.5 eV), and the barrier for holes is 1.20 eV above the median of 2 series of measurements (whose values span 0.6 eV). In the check's Hf₀.₉Si₀.₁O₂ on Si, the insulator's conduction edge over the channel's valence edge is 0.25 eV below one group's measured value, and the barrier for holes is 0.63 eV above one group's measured value. Nitrogen moves the valence edge, and this design may miss by another amount.", "this_stack": {"electron_barrier_ev": 1.333, "hole_barrier_ev": 2.33, "r2scan_gap_at_one_k_point_ev": 1.062}, "mean_of_all_stacks": {"electron_barrier_ev": 1.34, "hole_barrier_ev": 2.327, "percent_with_a_gap": 80.0}, "partly_crystallised": false, "strongest_bragg_peak_of_the_cations": 0.163, "mean_atom_of_the_channel_faces": {"bonds_to_insulator_anions": 2.0, "bonds_to_insulator_cations": 0.125, "bonds_along_the_face": 0.0, "share_with_under_four_bonds": 0.0}, "largest_force_left_ev_angstrom": 0.096, "quench_ps": 13.8, "structure_from_learned_potential": {"lattice_angstrom": [[10.88, 0.0, 0.0], [0.0, 10.88, 0.0], [0.0, 0.0, 29.868]], "sites_fractional": [["Si", 0.9782, 0.9902, 0.4537], ["Si", 0.2754, 0.263, 0.4551], ["Si", 0.0269, 0.5203, 0.4486], ["Si", 0.215, 0.7314, 0.465], ["Si", 0.5177, 0.0084, 0.4586], ["Si", 0.7223, 0.2119, 0.4541], ["Si", 0.4794, 0.4804, 0.4604], ["Si", 0.7799, 0.7715, 0.4576], ["Si", 0.1336, 0.3723, 0.4077], ["Si", 0.3837, 0.1218, 0.4104], ["Si", 0.1244, 0.8735, 0.4133], ["Si", 0.3714, 0.6311, 0.4172], ["Si", 0.6205, 0.371, 0.4134], ["Si", 0.8666, 0.1194, 0.4064], ["Si", 0.6281, 0.8722, 0.4124], ["Si", 0.8765, 0.6284, 0.4092], ["Si", 0.9999, 0.2486, 0.3647], ["Si", 0.2505, 0.9993, 0.3665], ["Si", 0.0017, 0.7529, 0.3642], ["Si", 0.2559, 0.5052, 0.3652], ["Si", 0.501, 0.2503, 0.3641], ["Si", 0.7448, 0.9937, 0.3628], ["Si", 0.4995, 0.7473, 0.3676], ["Si", 0.7473, 0.4981, 0.3665], ["Si", 0.125, 0.125, 0.3187], ["Si", 0.375, 0.375, 0.3187], ["Si", 0.125, 0.625, 0.3187], ["Si", 0.375, 0.875, 0.3187], ["Si", 0.625, 0.125, 0.3187], ["Si", 0.875, 0.375, 0.3187], ["Si", 0.625, 0.625, 0.3187], ["Si", 0.875, 0.875, 0.3187], ["Si", 0.0, 0.0, 0.2732], ["Si", 0.25, 0.25, 0.2732], ["Si", 0.0, 0.5, 0.2732], ["Si", 0.25, 0.75, 0.2732], ["Si", 0.5, 0.0, 0.2732], ["Si", 0.75, 0.25, 0.2732], ["Si", 0.5, 0.5, 0.2732], ["Si", 0.75, 0.75, 0.2732], ["Si", 0.125, 0.375, 0.2277], ["Si", 0.375, 0.125, 0.2277], ["Si", 0.125, 0.875, 0.2277], ["Si", 0.375, 0.625, 0.2277], ["Si", 0.625, 0.375, 0.2277], ["Si", 0.875, 0.125, 0.2277], ["Si", 0.625, 0.875, 0.2277], ["Si", 0.875, 0.625, 0.2277], ["Si", 0.0, 0.25, 0.1821], ["Si", 0.25, 0.0, 0.1821], ["Si", 0.0, 0.75, 0.1821], ["Si", 0.25, 0.5, 0.1821], ["Si", 0.5, 0.25, 0.1821], ["Si", 0.75, 0.0, 0.1821], ["Si", 0.5, 0.75, 0.1821], ["Si", 0.75, 0.5, 0.1821], ["Si", 0.125, 0.125, 0.1366], ["Si", 0.375, 0.375, 0.1366], ["Si", 0.125, 0.625, 0.1366], ["Si", 0.375, 0.875, 0.1366], ["Si", 0.625, 0.125, 0.1366], ["Si", 0.875, 0.375, 0.1366], ["Si", 0.625, 0.625, 0.1366], ["Si", 0.875, 0.875, 0.1366], ["Si", 0.9931, 0.008, 0.093], ["Si", 0.2508, 0.2531, 0.0877], ["Si", 0.0011, 0.5003, 0.0902], ["Si", 0.2426, 0.7599, 0.0918], ["Si", 0.4998, 0.9969, 0.0891], ["Si", 0.7404, 0.2614, 0.0913], ["Si", 0.4921, 0.509, 0.0889], ["Si", 0.7511, 0.7524, 0.0923], ["Si", 0.1236, 0.38, 0.0404], ["Si", 0.3804, 0.1273, 0.0423], ["Si", 0.1224, 0.8954, 0.0479], ["Si", 0.3666, 0.6442, 0.0444], ["Si", 0.6203, 0.3913, 0.0423], ["Si", 0.8691, 0.1341, 0.0492], ["Si", 0.6315, 0.8696, 0.0439], ["Si", 0.8784, 0.6359, 0.047], ["Si", 0.9567, 0.2818, 0.0018], ["Si", 0.2336, 0.0213, 0.9982], ["Si", 0.0238, 0.7478, 0.0054], ["Si", 0.2306, 0.5342, 0.9978], ["Si", 0.5336, 0.2297, 0.9986], ["Si", 0.7433, 0.016, 0.002], ["Si", 0.5039, 0.7505, 0.9944], ["Si", 0.7578, 0.5173, 0.9984], ["Be", 0.8816, 0.3708, 0.5176], ["Be", 0.8999, 0.5952, 0.8075], ["Hf", 0.866, 0.762, 0.6467], ["Be", 0.5999, 0.5838, 0.9241], ["O", 0.1923, 0.6795, 0.5895], ["Hf", 0.3305, 0.3003, 0.5488], ["N", 0.1122, 0.1757, 0.6914], ["Hf", 0.6063, 0.7127, 0.72], ["Be", 0.1417, 0.1017, 0.5243], ["Be", 0.521, 0.5903, 0.6305], ["Hf", 0.1973, 0.9817, 0.8191], ["O", 0.5679, 0.0654, 0.7523], ["O", 0.9649, 0.3851, 0.6172], ["O", 0.4974, 0.4923, 0.8987], ["O", 0.6183, 0.6884, 0.8847], ["O", 0.3947, 0.2942, 0.6985], ["N", 0.8689, 0.0504, 0.7287], ["O", 0.3723, 0.3768, 0.4774], ["Be", 0.0961, 0.2033, 0.9355], ["Hf", 0.0395, 0.7837, 0.7644], ["O", 0.5419, 0.533, 0.5062], ["Hf", 0.9589, 0.2608, 0.7184], ["Hf", 0.3432, 0.417, 0.6486], ["Hf", 0.3548, 0.8684, 0.9074], ["O", 0.8349, 0.5502, 0.8567], ["N", 0.6399, 0.6815, 0.6066], ["Hf", 0.714, 0.0514, 0.6894], ["Be", 0.1717, 0.5426, 0.5987], ["O", 0.5073, 0.2546, 0.5526], ["O", 0.4479, 0.796, 0.7577], ["Be", 0.8568, 0.3248, 0.5846], ["Be", 0.1718, 0.429, 0.911], ["Hf", 0.5852, 0.0495, 0.8217], ["N", 0.3644, 0.6009, 0.7992], ["Be", 0.8653, 0.8149, 0.53], ["O", 0.5846, 0.5288, 0.735], ["O", 0.9474, 0.3535, 0.8605], ["Hf", 0.1371, 0.52, 0.7311], ["O", 0.1334, 0.6504, 0.9855], ["Be", 0.3372, 0.6532, 0.6953], ["N", 0.9901, 0.8192, 0.6972], ["Hf", 0.8126, 0.1394, 0.9143], ["N", 0.7303, 0.31, 0.8923], ["Be", 0.3718, 0.8592, 0.5279], ["N", 0.9483, 0.2489, 0.7864], ["Hf", 0.1989, 0.632, 0.8384], ["Be", 0.9259, 0.957, 0.6915], ["Be", 0.3318, 0.6793, 0.5869], ["O", 0.4658, 0.183, 0.8524], ["N", 0.7578, 0.7257, 0.511], ["N", 0.9503, 0.2402, 0.9468], ["O", 0.7225, 0.1797, 0.8125], ["N", 0.5989, 0.8885, 0.6861], ["N", 0.2391, 0.1971, 0.5046], ["O", 0.8783, 0.7334, 0.7905], ["Be", 0.0122, 0.4837, 0.6536], ["O", 0.6443, 0.6898, 0.791], ["O", 0.2042, 0.4605, 0.8579], ["O", 0.8109, 0.5032, 0.7737], ["Be", 0.7887, 0.8099, 0.8192], ["O", 0.6494, 0.1335, 0.9869], ["O", 0.3512, 0.6899, 0.89], ["O", 0.5933, 0.9865, 0.5846], ["O", 0.2255, 0.8008, 0.801], ["O", 0.5049, 0.6248, 0.963], ["O", 0.1568, 0.2863, 0.9012], ["Hf", 0.792, 0.3506, 0.8217], ["Be", 0.4205, 0.1827, 0.6592], ["O", 0.9874, 0.441, 0.4938], ["Hf", 0.9741, 0.8779, 0.895], ["Hf", 0.8789, 0.0682, 0.796], ["O", 0.0156, 0.0767, 0.4968], ["O", 0.8638, 0.4048, 0.9921], ["N", 0.8307, 0.9609, 0.6463], ["O", 0.6563, 0.0539, 0.8863], ["Be", 0.1106, 0.5003, 0.5181], ["N", 0.0257, 0.9433, 0.8035], ["N", 0.7979, 0.9674, 0.9509], ["O", 0.1693, 0.892, 0.6417], ["O", 0.5158, 0.8519, 0.9509], ["O", 0.9615, 0.2655, 0.5519], ["O", 0.2803, 0.4963, 0.9469], ["Hf", 0.6782, 0.5922, 0.546], ["N", 0.3193, 0.2491, 0.6173], ["Hf", 0.6658, 0.8813, 0.9073], ["N", 0.1274, 0.6088, 0.4802], ["O", 0.1504, 0.1135, 0.9695], ["O", 0.2413, 0.8125, 0.5119], ["O", 0.3117, 0.031, 0.7668], ["Be", 0.9093, 0.1477, 0.5268], ["N", 0.9701, 0.4608, 0.7061], ["N", 0.0655, 0.5954, 0.7897], ["N", 0.811, 0.4637, 0.5579], ["O", 0.3345, 0.5138, 0.7113], ["Be", 0.3114, 0.7355, 0.7644], ["N", 0.3481, 0.0612, 0.6791], ["O", 0.0451, 0.51, 0.9255], ["O", 0.9509, 0.6058, 0.6274], ["O", 0.8016, 0.2555, 0.4989], ["Hf", 0.1043, 0.3186, 0.8304], ["O", 0.383, 0.2861, 0.7834], ["Hf", 0.6443, 0.1322, 0.55], ["O", 0.7799, 0.2583, 0.693], ["O", 0.4894, 0.272, 0.9492], ["N", 0.2172, 0.7197, 0.7174], ["Be", 0.8649, 0.9685, 0.5916], ["O", 0.5399, 0.4521, 0.6477], ["O", 0.4625, 0.6874, 0.6717], ["Be", 0.3536, 0.2123, 0.8242], ["Be", 0.0616, 0.6526, 0.93], ["Be", 0.0566, 0.3456, 0.577], ["Be", 0.7681, 0.6532, 0.8844], ["Hf", 0.4466, 0.9611, 0.7233], ["Be", 0.9026, 0.5109, 0.5948], ["Hf", 0.4973, 0.7154, 0.8316], ["O", 0.1659, 0.4948, 0.651], ["Hf", 0.2017, 0.0899, 0.6365], ["Hf", 0.5462, 0.3206, 0.8896], ["N", 0.9347, 0.8358, 0.5776], ["N", 0.6262, 0.1074, 0.4798], ["Hf", 0.2676, 0.1945, 0.7329], ["Hf", 0.4413, 0.4521, 0.7667], ["O", 0.7387, 0.2511, 0.5961], ["N", 0.4834, 0.8973, 0.8546], ["O", 0.6043, 0.4288, 0.8117], ["N", 0.7437, 0.5597, 0.943], ["O", 0.9254, 0.0571, 0.8729], ["Be", 0.8529, 0.5427, 0.7238], ["O", 0.8248, 0.0581, 0.5541], ["O", 0.7336, 0.9382, 0.8073], ["Hf", 0.1236, 0.8554, 0.5767], ["O", 0.8908, 0.8772, 0.477], ["N", 0.17, 0.4322, 0.5613], ["O", 0.1683, 0.3552, 0.76], ["O", 0.2949, 0.9146, 0.9677], ["Hf", 0.8778, 0.4308, 0.918], ["O", 0.5693, 0.1634, 0.6586], ["O", 0.2003, 0.9457, 0.8838], ["O", 0.2151, 0.1702, 0.8249], ["O", 0.3922, 0.5587, 0.603], ["Hf", 0.5478, 0.8403, 0.6176], ["Be", 0.1376, 0.8069, 0.6814], ["Hf", 0.6578, 0.3143, 0.6491], ["N", 0.1552, 0.0383, 0.572], ["Be", 0.6681, 0.5388, 0.7816], ["O", 0.7783, 0.6561, 0.6995], ["O", 0.0887, 0.7229, 0.8837], ["N", 0.8184, 0.7995, 0.8752], ["Be", 0.3966, 0.5678, 0.9251], ["O", 0.4001, 0.8027, 0.5766], ["O", 0.4525, 0.9356, 0.4991], ["O", 0.9821, 0.7757, 0.9533]]}, "structure_after_r2scan": {"lattice_angstrom": [[10.88, 0.0, 0.0], [0.0, 10.88, 0.0], [0.0, 0.0, 29.868]], "sites_fractional": [["Si", 0.9766, 0.9872, 0.4531], ["Si", 0.2747, 0.261, 0.455], ["Si", 0.0253, 0.5184, 0.4484], ["Si", 0.2146, 0.7289, 0.4642], ["Si", 0.5157, 0.0061, 0.4579], ["Si", 0.7218, 0.2098, 0.4535], ["Si", 0.4786, 0.4767, 0.4595], ["Si", 0.7796, 0.7681, 0.4572], ["Si", 0.1315, 0.3703, 0.4081], ["Si", 0.3819, 0.1205, 0.4104], ["Si", 0.1242, 0.8723, 0.413], ["Si", 0.3712, 0.629, 0.4172], ["Si", 0.6212, 0.3698, 0.4132], ["Si", 0.8661, 0.1179, 0.4061], ["Si", 0.6275, 0.87, 0.4125], ["Si", 0.876, 0.627, 0.4089], ["Si", 0.9993, 0.2475, 0.3643], ["Si", 0.2495, 0.9987, 0.3659], ["Si", 0.0011, 0.7524, 0.3639], ["Si", 0.2544, 0.5033, 0.3652], ["Si", 0.5003, 0.2489, 0.364], ["Si", 0.7438, 0.9924, 0.3625], ["Si", 0.4988, 0.7459, 0.367], ["Si", 0.7469, 0.4973, 0.3659], ["Si", 0.125, 0.125, 0.3187], ["Si", 0.375, 0.375, 0.3187], ["Si", 0.125, 0.625, 0.3187], ["Si", 0.375, 0.875, 0.3187], ["Si", 0.625, 0.125, 0.3187], ["Si", 0.875, 0.375, 0.3187], ["Si", 0.625, 0.625, 0.3187], ["Si", 0.875, 0.875, 0.3187], ["Si", 0.0, 0.0, 0.2732], ["Si", 0.25, 0.25, 0.2732], ["Si", 0.0, 0.5, 0.2732], ["Si", 0.25, 0.75, 0.2732], ["Si", 0.5, 0.0, 0.2732], ["Si", 0.75, 0.25, 0.2732], ["Si", 0.5, 0.5, 0.2732], ["Si", 0.75, 0.75, 0.2732], ["Si", 0.125, 0.375, 0.2277], ["Si", 0.375, 0.125, 0.2277], ["Si", 0.125, 0.875, 0.2277], ["Si", 0.375, 0.625, 0.2277], ["Si", 0.625, 0.375, 0.2277], ["Si", 0.875, 0.125, 0.2277], ["Si", 0.625, 0.875, 0.2277], ["Si", 0.875, 0.625, 0.2277], ["Si", 0.0, 0.25, 0.1821], ["Si", 0.25, 0.0, 0.1821], ["Si", 0.0, 0.75, 0.1821], ["Si", 0.25, 0.5, 0.1821], ["Si", 0.5, 0.25, 0.1821], ["Si", 0.75, 0.0, 0.1821], ["Si", 0.5, 0.75, 0.1821], ["Si", 0.75, 0.5, 0.1821], ["Si", 0.125, 0.125, 0.1366], ["Si", 0.375, 0.375, 0.1366], ["Si", 0.125, 0.625, 0.1366], ["Si", 0.375, 0.875, 0.1366], ["Si", 0.625, 0.125, 0.1366], ["Si", 0.875, 0.375, 0.1366], ["Si", 0.625, 0.625, 0.1366], ["Si", 0.875, 0.875, 0.1366], ["Si", 0.9948, 0.0057, 0.0929], ["Si", 0.2541, 0.2493, 0.0872], ["Si", 0.0028, 0.4962, 0.0908], ["Si", 0.245, 0.7565, 0.0919], ["Si", 0.5002, 0.9967, 0.0884], ["Si", 0.7423, 0.258, 0.0908], ["Si", 0.4951, 0.5053, 0.0888], ["Si", 0.7506, 0.7521, 0.0923], ["Si", 0.1242, 0.3736, 0.0404], ["Si", 0.3826, 0.1241, 0.0394], ["Si", 0.1223, 0.8894, 0.048], ["Si", 0.3685, 0.639, 0.0444], ["Si", 0.6205, 0.3843, 0.0411], ["Si", 0.87, 0.1289, 0.0482], ["Si", 0.631, 0.8678, 0.0429], ["Si", 0.8757, 0.6282, 0.0489], ["Si", 0.9577, 0.2764, 0.001], ["Si", 0.2349, 0.0105, 0.9974], ["Si", 0.0227, 0.7359, 0.0084], ["Si", 0.2314, 0.5275, 0.9988], ["Si", 0.5387, 0.2247, 0.9943], ["Si", 0.747, 0.0105, 1.0], ["Si", 0.502, 0.7474, 0.994], ["Si", 0.7599, 0.5097, 0.9986], ["Be", 0.8807, 0.3657, 0.5176], ["Be", 0.8969, 0.5905, 0.8072], ["Hf", 0.8574, 0.7547, 0.6472], ["Be", 0.6, 0.5783, 0.9243], ["O", 0.1856, 0.6747, 0.5877], ["Hf", 0.3306, 0.2952, 0.5495], ["N", 0.1109, 0.1774, 0.6922], ["Hf", 0.598, 0.6981, 0.7199], ["Be", 0.1409, 0.0986, 0.5242], ["Be", 0.5123, 0.5845, 0.6291], ["Hf", 0.1988, 0.9745, 0.8183], ["O", 0.5758, 0.0528, 0.7496], ["O", 0.962, 0.3786, 0.6173], ["O", 0.4959, 0.492, 0.8972], ["O", 0.6228, 0.6816, 0.8848], ["O", 0.3867, 0.2921, 0.6994], ["N", 0.8664, 0.0554, 0.7257], ["O", 0.3724, 0.3729, 0.4773], ["Be", 0.0976, 0.1942, 0.9345], ["Hf", 0.0367, 0.7794, 0.7629], ["O", 0.5415, 0.5287, 0.5053], ["Hf", 0.9482, 0.2521, 0.7154], ["Hf", 0.336, 0.4123, 0.6481], ["Hf", 0.3559, 0.8628, 0.9069], ["O", 0.8369, 0.5442, 0.8564], ["N", 0.6353, 0.6745, 0.606], ["Hf", 0.7047, 0.0484, 0.6896], ["Be", 0.1678, 0.5383, 0.598], ["O", 0.5088, 0.2494, 0.5559], ["O", 0.4409, 0.7852, 0.7555], ["Be", 0.855, 0.3168, 0.5844], ["Be", 0.1735, 0.4231, 0.9114], ["Hf", 0.5874, 0.0428, 0.8203], ["N", 0.3558, 0.5932, 0.7988], ["Be", 0.8636, 0.8106, 0.5302], ["O", 0.5733, 0.513, 0.7355], ["O", 0.9487, 0.344, 0.8596], ["Hf", 0.1318, 0.5154, 0.7325], ["O", 0.1327, 0.6424, 0.9864], ["Be", 0.3283, 0.6513, 0.6942], ["N", 0.9822, 0.8146, 0.6966], ["Hf", 0.8143, 0.1343, 0.9123], ["N", 0.7323, 0.3042, 0.8904], ["Be", 0.3692, 0.859, 0.5279], ["N", 0.9504, 0.2467, 0.7837], ["Hf", 0.1912, 0.6286, 0.8402], ["Be", 0.9176, 0.9527, 0.69], ["Be", 0.3253, 0.6758, 0.5855], ["O", 0.4676, 0.1693, 0.853], ["N", 0.7576, 0.7199, 0.5106], ["N", 0.9515, 0.2341, 0.9458], ["O", 0.7231, 0.1745, 0.8106], ["N", 0.5951, 0.8769, 0.6858], ["N", 0.2395, 0.1935, 0.5046], ["O", 0.8755, 0.7289, 0.7902], ["Be", 0.009, 0.4789, 0.6539], ["O", 0.6337, 0.6731, 0.7897], ["O", 0.2073, 0.4568, 0.8588], ["O", 0.8033, 0.4956, 0.7733], ["Be", 0.8, 0.8114, 0.8207], ["O", 0.6553, 0.1275, 0.982], ["O", 0.3482, 0.6851, 0.8905], ["O", 0.5931, 0.977, 0.5832], ["O", 0.223, 0.7928, 0.802], ["O", 0.5029, 0.622, 0.9622], ["O", 0.1585, 0.2794, 0.9007], ["Hf", 0.7953, 0.3442, 0.8201], ["Be", 0.413, 0.178, 0.6606], ["O", 0.9843, 0.4399, 0.4939], ["Hf", 0.9644, 0.874, 0.9027], ["Hf", 0.8819, 0.0644, 0.7935], ["O", 0.0156, 0.0732, 0.4963], ["O", 0.8687, 0.401, 0.9913], ["N", 0.8211, 0.9526, 0.6459], ["O", 0.662, 0.0453, 0.8837], ["Be", 0.1111, 0.4952, 0.5175], ["N", 0.0327, 0.9463, 0.7945], ["N", 0.8056, 0.9601, 0.949], ["O", 0.1644, 0.8873, 0.6418], ["O", 0.5198, 0.8488, 0.9505], ["O", 0.9605, 0.2607, 0.5516], ["O", 0.2805, 0.4903, 0.9476], ["Hf", 0.6767, 0.5868, 0.5454], ["N", 0.3145, 0.2423, 0.618], ["Hf", 0.6629, 0.8736, 0.9053], ["N", 0.1275, 0.6055, 0.4793], ["O", 0.1507, 0.097, 0.9664], ["O", 0.24, 0.8109, 0.511], ["O", 0.3278, 0.0243, 0.7711], ["Be", 0.9085, 0.1424, 0.5264], ["N", 0.9672, 0.4553, 0.7065], ["N", 0.0592, 0.5878, 0.7913], ["N", 0.8062, 0.4552, 0.5586], ["O", 0.326, 0.5122, 0.7097], ["Be", 0.3084, 0.7241, 0.7657], ["N", 0.34, 0.0579, 0.6822], ["O", 0.0468, 0.5038, 0.9244], ["O", 0.9446, 0.5993, 0.6277], ["O", 0.8019, 0.2507, 0.4983], ["Hf", 0.1092, 0.316, 0.831], ["O", 0.3966, 0.2688, 0.783], ["Hf", 0.6438, 0.123, 0.5486], ["O", 0.768, 0.2573, 0.6894], ["O", 0.4977, 0.27, 0.945], ["N", 0.2077, 0.7151, 0.718], ["Be", 0.8598, 0.9617, 0.5916], ["O", 0.5327, 0.4463, 0.6456], ["O", 0.4546, 0.6802, 0.6702], ["Be", 0.3587, 0.1964, 0.823], ["Be", 0.0604, 0.6461, 0.932], ["Be", 0.0552, 0.3413, 0.577], ["Be", 0.7706, 0.6467, 0.884], ["Hf", 0.445, 0.9512, 0.723], ["Be", 0.8962, 0.5031, 0.596], ["Hf", 0.4955, 0.6984, 0.8332], ["O", 0.1603, 0.4915, 0.6497], ["Hf", 0.1969, 0.0859, 0.6377], ["Hf", 0.5495, 0.3219, 0.8837], ["N", 0.9316, 0.8301, 0.5781], ["N", 0.6232, 0.1074, 0.4783], ["Hf", 0.2665, 0.1864, 0.7352], ["Hf", 0.4235, 0.4408, 0.7641], ["O", 0.7395, 0.2384, 0.595], ["N", 0.4913, 0.8835, 0.8544], ["O", 0.6013, 0.418, 0.8146], ["N", 0.7427, 0.5509, 0.9431], ["O", 0.9288, 0.0464, 0.8719], ["Be", 0.8456, 0.5326, 0.7238], ["O", 0.824, 0.0498, 0.5526], ["O", 0.7394, 0.9331, 0.8064], ["Hf", 0.1199, 0.8521, 0.5767], ["O", 0.8894, 0.8738, 0.4763], ["N", 0.1692, 0.4269, 0.5609], ["O", 0.1878, 0.3608, 0.7635], ["O", 0.2982, 0.8997, 0.9685], ["Hf", 0.8788, 0.4249, 0.9171], ["O", 0.5595, 0.1548, 0.6575], ["O", 0.206, 0.9437, 0.8829], ["O", 0.2155, 0.1657, 0.821], ["O", 0.3846, 0.5545, 0.6015], ["Hf", 0.5446, 0.8335, 0.6172], ["Be", 0.1299, 0.8024, 0.6813], ["Hf", 0.6463, 0.3054, 0.6445], ["N", 0.1531, 0.0353, 0.5723], ["Be", 0.6573, 0.5235, 0.7816], ["O", 0.7715, 0.6445, 0.6991], ["O", 0.0868, 0.7233, 0.8872], ["N", 0.8209, 0.7932, 0.8759], ["Be", 0.3961, 0.5624, 0.9258], ["O", 0.3932, 0.8005, 0.5767], ["O", 0.452, 0.9363, 0.4996], ["O", 0.9718, 0.7595, 0.9571]]}, "definitions": "The barrier for holes is the channel's valence edge less the insulator's, and that for electrons is the insulator's conduction edge less the channel's. By our own rule, the glass's valence edge passes over one filled level for every 20 anions, which in oxides usually puts it 0.2 to 0.7 eV under the highest, and with nitrogen can put it further. Its conduction edge passes over up to as many empty levels that are spread over fewer than ten atoms.", "run_times": ["r²SCAN and HSE06 on the channel's crystal in our DFT code (8 atoms): 26 s on 16 vCPUs (Intel Xeon).", "melt, quench and vibrations of the glass with PET-MAD, 6 runs (120 atoms): 2,384 to 2,789 s each on 4 vCPUs (AMD EPYC).", "r²SCAN relaxation of the glass in our DFT code, 6 runs (120 atoms): 161 to 2,088 s each on 16 vCPUs (AMD EPYC, Intel Xeon).", "levels of the glass in our DFT code, once with HSE06 and twice with dielectric-dependent PBE0, 6 runs (120 atoms): 482 to 999 s each on 16 vCPUs (AMD EPYC, Intel Xeon).", "melt and quench of the insulator on the channel with PET-MAD, 10 runs (240 atoms): 552 to 3,649 s each on 16 vCPUs (AMD EPYC, Intel Xeon).", "r²SCAN relaxation of the stack in our DFT code, 10 runs (240 atoms): 148 to 358 s each on 16 vCPUs (AMD EPYC, Intel Xeon)."]}